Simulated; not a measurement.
{"formula": "C8H22I6N2", "space_group": "P-1", "property": "relaxed structure and formation energy", "method": {"name": "r²SCAN+rVV10", "program": "dft", "known_error": "On molecular and organic crystals with hydrogen in our tests, none with a Hubbard U, it put 14 formation energies 0.1 eV per atom below their measured enthalpies, and made volumes 5% too small, on average. Its competing phases and elements may have used any of our builds. Put on one zero, their energies agreed within 0.13 meV per atom in nine of ten, but about one magnetic run in fifty ended in another state."}, "notes": ["The values with spin–orbit coupling rest on a further run, with no atom moved. All the others leave it out.", "The hull is built from a list of measured and predicted phases of these elements, in the same method. Most of those were relaxed by a learned potential and then loosely by DFT, which in a few left the potential's cell as it was.", "The formation energy leaves out zero-point energy, which matters with so much hydrogen, and in our tests those of compounds rich in N–H bonds lay 0.06 to 0.19 eV per atom below their measured enthalpies.", "The cohesive energy is relative to free atoms, and not to free molecules.", "An organic compound can lie far above the hull and still keep, since its bonds change only over high barriers.", "The groups are judged by their atoms' distances, and leave out bonds to metals.", "A label such as C1 counts that element's sites, in the structure's order.", "The formation energy is relative to graphite, H₂ molecules, N₂ molecules and solid I₂.", "Our list of phases has no other structure of this formula, so none was compared.", "With spin–orbit coupling a gap in r²SCAN+rVV10 is usually too narrow, so it needn't be nearer the real one than the gap without."], "caution": "Some of these results are doubtful; see the notes after them.", "structure": {"cell": {"a": 6.18, "b": 7.014, "c": 12.406, "alpha": 76.51, "beta": 77.55, "gamma": 83.29}, "sites": [["C", "2i", 0.0006, 0.0571, 0.4398], ["C", "2i", 0.1993, 0.8483, 0.7231], ["C", "2i", 0.2106, 0.9581, 0.6011], ["C", "2i", 0.4063, 0.8606, 0.7668], ["H", "2i", 0.0234, 0.2123, 0.434], ["H", "2i", 0.0552, 0.9079, 0.777], ["H", "2i", 0.1437, 0.0017, 0.3833], ["H", "2i", 0.174, 0.6935, 0.7302], ["H", "2i", 0.2369, 0.1132, 0.5932], ["H", "2i", 0.2443, 0.8088, 0.9362], ["H", "2i", 0.3496, 0.6046, 0.894], ["H", "2i", 0.3538, 0.8976, 0.5471], ["H", "2i", 0.4349, 1.0115, 0.7662], ["H", "2i", 0.4465, 0.2061, 0.2806], ["H", "2i", 0.5162, 0.7516, 0.9215], ["N", "2i", 0.3794, 0.7493, 0.8871], ["I", "2i", 0.121, 0.6512, 0.2194], ["I", "2i", 0.198, 0.2434, 0.9536], ["I", "2i", 0.4018, 0.5751, 0.379]], "relaxed_in": "r²SCAN+rVV10", "before_relaxation": {"source": "a measured one from the Crystallography Open Database", "space_group": "P-1", "cell": {"a": 6.2, "b": 7.045, "c": 12.577, "alpha": 76.53, "beta": 78.84, "gamma": 84.57}, "sites": [["C", "2i", 0.002, 0.0584, 0.4405], ["C", "2i", 0.1923, 0.8467, 0.7252], ["C", "2i", 0.2062, 0.9584, 0.6038], ["C", "2i", 0.3953, 0.8634, 0.7724], ["H", "2i", 0.0197, 0.1949, 0.4377], ["H", "2i", 0.0643, 0.8971, 0.7701], ["H", "2i", 0.1283, 0.0124, 0.3926], ["H", "2i", 0.1726, 0.7099, 0.7299], ["H", "2i", 0.2277, 0.0951, 0.5986], ["H", "2i", 0.248, 0.823, 0.928], ["H", "2i", 0.328, 0.638, 0.896], ["H", "2i", 0.3322, 0.9067, 0.5584], ["H", "2i", 0.4205, 0.9999, 0.7654], ["H", "2i", 0.4767, 0.1949, 0.2685], ["H", "2i", 0.484, 0.761, 0.918], ["N", "2i", 0.3609, 0.7596, 0.8925], ["I", "2i", 0.1213, 0.6541, 0.2196], ["I", "2i", 0.204, 0.248, 0.9548], ["I", "2i", 0.3966, 0.5744, 0.3759]]}}, "values": {"formation_energy_eV_per_atom": -0.24, "energy_above_hull_meV_per_atom": 42, "cohesive_energy_eV_per_atom": 3.7, "band_gap_eV": 1.63, "gap_is_direct": false, "least_direct_gap_eV": 1.68, "density_g_per_cm3": 2.96, "volume_Å3_per_atom": 13.4, "magnetic_order": "none", "formation_energy_with_spin_orbit_eV_per_atom": -0.238, "band_gap_with_spin_orbit_eV": 1.39, "least_direct_gap_with_spin_orbit_eV": 1.43, "covalent_groups_of_non_metals_per_formula_unit": {"C8H22N2": 1, "I2": 2}, "dimensions_of_bonding": 0, "is_polar": false, "nearest_neighbours_Å": {"H–N": 1.03, "C–H": 1.09, "H–I": 2.6, "I–I": 2.83}, "neighbours": {"C1, C2 and C3": "2 H at 1.10 Å (107° apart) and 2 C at 1.51 to 1.52 Å (C–C–C 111 to 113°)", "C4": "2 H at 1.09 Å (109° apart), 1 N at 1.50 Å and 1 C at 1.51 Å (N–C–C 109°)", "H1, H2, H3, H4, H5, H8, H9 and H10": "1 C at 1.09 to 1.10 Å", "H6": "1 N at 1.03 Å, facing 1 I at 2.80 Å (N–H···I 144°)", "H7 and H11": "1 N at 1.03 Å, facing 1 I at 2.60 to 2.69 Å (N–H···I 166 to 168°)", "N": "3 H at 1.03 Å and 1 C at 1.50 Å", "I1": "2 I at 2.83 and 3.13 Å (177° apart)", "I2": "1 H at 2.60 Å (bonded to another atom) and 1 I at 3.13 Å", "I3": "2 I at 2.83 and 3.38 Å (163° apart)"}, "lowest_mixture_of_other_formulas": [{"formula": "CH4", "space_group": "I-43m", "share_of_atoms": 0.461, "formation_energy_eV_per_atom": -0.258, "structure_is_from": "the Materials Project"}, {"formula": "NH4I3", "space_group": "Pnma", "share_of_atoms": 0.421, "formation_energy_eV_per_atom": -0.387, "structure_is_from": "the Materials Project"}, {"formula": "C", "share_of_atoms": 0.118}], "energy_above_that_mixture_meV_per_atom": 42}, "measured": ["Measured at 100 K: a = 6.200 Å, b = 7.045 Å, c = 12.577 Å, α = 76.53°, β = 78.84° and γ = 84.57° (Inorganics, 2013; COD 1556446). The relaxed volume is 2.7% smaller. In the measured cell, the relaxed fractional coordinates put every atom but H within 0.15 Å of its measured place, and every H within 0.27 Å. A measured place of H is often rough, above all where it was found with X-rays, which hardly see H and put it too near the atom that it is bonded to.", "Measured: volume 13.78 Å³/atom (100 K, diffraction)."], "notes_on_the_results": {"notes": ["DFT reaches this structure both by itself and after a learned potential has taken the relaxation's first steps. No distortion of lower symmetry was looked for, except any that an order of spins or orbitals brings, so the crystal may be unstable against one.", "The strongest bonds, judged by their lengths, form separate C₈H₂₂N₂ and I₃ groups, and the shortest contact between those is H–H at 2.37 Å. That joins two of one kind of part, and not parts of different kinds. Between atoms other than H it is I–I at 3.38 Å.", "No moments survive from a start with parallel spins.", "The band gap is indirect, from the zone-boundary point k = (0.5, 0, 0.5) to a point near k = (0.22, 0.06, −0.27). The least direct gap lies at the zone-boundary point k = (0.5, 0, 0.5). Here k is in the reciprocal axes of the conventional cell.", "In our tests on crystals of molecules, so narrow a gap in r²SCAN+rVV10 was typically 25 to 40% narrower than HSE06's, which may itself be too narrow."]}, "run_times": {"relaxation_and_ground_state": ["The learned potential PET-MAD, first guess at the structure, which DFT may not use (38 atoms): 26 s on 4 vCPUs (AMD EPYC).", "r²SCAN+rVV10 single point, 3 runs (38 atoms): from 5 s (18 k-points) to 11 s (24 k-points, spin-polarised) on 16 vCPUs (AMD EPYC), summing to 26 s.", "r²SCAN+rVV10 relaxation, 5 runs (38 atoms): from 9 s (24 k-points, 2 steps) to 33 s (24 k-points, 15 steps) on 16 vCPUs (AMD EPYC), summing to 96 s.", "r²SCAN+rVV10 single point with band energies, 3 runs (38 atoms, 24 k-points): from 10 s (bands at 30 k-points) to 18 s (bands at 110 k-points) on 16 vCPUs (AMD EPYC), summing to 43 s.", "r²SCAN+rVV10+SOC single point with band energies, 2 runs (38 atoms, 18 k-points): 25 s (bands at 13 k-points) and 26 s (with a search for the band edges over many further k-points) on 16 vCPUs (AMD EPYC).", "Together these used 59 vCPU-minutes."]}}